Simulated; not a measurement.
{"property": "XPS core-level shifts at a defect", "host": "monoclinic HfO₂", "formula": "HfO2", "space_group": "P2_1/c", "defect": "C on a site of O next to Ca on a site of Hf", "symbol": "C_O–Ca_Hf(+2)", "charge": 2, "series": ["Core-level shifts of C in monoclinic HfO₂", "Core-level shifts of Ca in monoclinic HfO₂", "Core-level shifts of the host's atoms around a guest on a site of O next to Ca on a site of Hf in monoclinic HfO₂"], "method": "Every value is calculated by DFT, and not measured, in the plane-wave PAW program VASP 6.6.1. The cell has 144 sites, on a lattice from r²SCAN in our DFT code, with one mean-value k-point, a cutoff of 410 eV and the PAW files C, Ca_sv, Hf_sv_GW and O. The start is the lowest state of this charge in an earlier search of many sites, shapes and spins, in r²SCAN and HSE06. Its relaxation is in the meta-GGA r²SCAN, as a closed shell. That state's bonds, charges and core levels are used to choose at most three atoms, within 5.5 Å of the defect. On that structure, r²SCAN, the screened hybrid HSE06 and the GGA PBEsol give each one's binding energy as the difference of two total energies (ΔSCF), without and with a whole core hole. Its electron leaves the cell, the valence electrons relax, and the atoms and the other core electrons are held. The hole has no spin, and there is no spin–orbit coupling. Such an energy holds a constant of the PAW file, so only its shift is given, from a reference in the same supercell. Our own code aligns each cell with the perfect one by its far atoms' core levels, and takes out the potential of a charged defect's images, as Kumagai and Oba's point charges (Phys. Rev. B 89, 195205) in the crystal's calculated static permittivity. Bader charges are from critic2, with the smooth valence density summed in the whole density's basins, so they can differ from all-electron ones. The warm-ups start from neutral atoms' density, which in a charged cell draws a harmless warning from VASP's mixer (BRMIX).", "definitions": "A positive shift is to a higher binding energy. It's that between two peaks of one sample, with one Fermi level, in the limit of few defects. A defect that moves the Fermi level also moves all the peaks together, which isn't counted. A charged defect's own potential is counted, with no screening by free carriers or by a nearby defect of the other sign. The initial-state part is from the Kohn–Sham core level in the ground state, and the screening part is the rest, which is negative where the electrons screen the hole better than at the reference. The final state is the one that an SCF with a closed shell reached, and there are no satellites, widths or intensities. Few atoms lie beside a dilute defect, so a shift doesn't show that its peak could be seen. A small v is a vacancy.", "lab_check": "This method missed its lab check, whose mark was a mean miss of 25%. On 36 shifts of a host's atom with one or two known bonds changed, r²SCAN's mean miss was 0.63 eV, or 56% of the measured shifts' mean size (59% in HSE06 and 52% in PBEsol). Of the 34 that were measured at 0.3 eV or more, it gave 33 the right sign and 1 almost no shift, but it gave the smaller shift of Si–H in silicon the wrong sign. All are lines of O, C, Si, Ge or As, so no metal's line was checked, and none was measured at a lone defect in a bulk crystal. They are of the same bond at a surface, at an interface or in a film, where its strain, screening and charge differ. Our shift was too large in 13 of the 14 where our defect was charged (mostly O–H), and too small in 15 of the 22 where it was neutral. On 6 shifts between two forms of a guest, mostly in heavily doped or implanted samples, r²SCAN's mean miss was 2.55 eV (89%), with every sign right. Most of that miss is from two shifts in SiO₂ between forms of opposite charge, which it made about 2.5 times too large.", "known_error": "In our tests in r²SCAN, a cell about twice as large moved 35 shifts at 16 charged defects by a mean 0.02 eV (1.5% of their mean size) and at most 0.08, and 12 shifts at 6 neutral ones by a mean 0.04 eV (6%) and at most 0.15, at a deep defect in silicon. A cutoff of 600 eV with harder PAW files for the light elements moved 20 shifts by a mean 0.01 eV (0.7%). Like atoms' core levels in the perfect cells differ by up to 0.04 eV, and mostly by under 0.01, so a shift of under 0.1 eV means little. Searching 61 defects again, with three times the random moves, found a lower state at 7 of their 183 stable charges (4%).", "lines": [{"line": "C 1s", "atom": "C1", "which": "the defect's own C", "neighbours_in_r²SCAN": "2 O at 1.30 to 1.34 Å, 3 Hf at 2.45 to 2.78 Å and 1 Ca at 2.52 Å", "Bader_charge_in_r²SCAN_e": 1.07, "against": "the line of C_i(+4) in the same crystal", "note": "With the hole the lowest empty level lies only 0.12 eV in r²SCAN and 0.10 eV in PBEsol above the highest filled one, at this k-point, and the far atoms feel only part of the charge that they do of a hole in the perfect crystal (74% in PBEsol). So some charge may have fallen towards that hole, or another final state may lie close by, and this shift is less sure.", "shift_eV": {"r²SCAN": -3.51, "HSE06": -3.22, "PBEsol": -3.43}, "agreement_between_methods": "The three methods agree on the sign. They span 0.29 eV, or 9% of their mean size.", "parts_in_r²SCAN_eV": {"initial_state": -2.94, "screening": -0.57}, "alignment_and_images_included_in_r²SCAN_eV": -0.46, "reference_sites_in_r²SCAN": [{"neighbours": "4 O at 1.39 to 1.43 Å and 4 Hf at 2.61 to 2.81 Å", "Bader_charge_e": 2.1}]}, {"line": "Ca 2p", "atom": "Ca2", "which": "the defect's own Ca", "neighbours_in_r²SCAN": "6 O at 2.19 to 2.35 Å and 1 C at 2.52 Å", "Bader_charge_in_r²SCAN_e": 1.54, "against": "the line of Ca_Hf(-2) in the same crystal", "shift_eV": {"r²SCAN": 1.3, "HSE06": 1.36, "PBEsol": 1.22}, "agreement_between_methods": "The three methods agree on the sign. They span 0.14 eV, or 11% of their mean size.", "parts_in_r²SCAN_eV": {"initial_state": 1.41, "screening": -0.11}, "alignment_and_images_included_in_r²SCAN_eV": 0.74, "reference_sites_in_r²SCAN": [{"neighbours": "7 O at 2.20 to 2.40 Å", "Bader_charge_e": 1.56}]}, {"line": "O 1s", "atom": "O3", "which": "the O whose bonds the defect changes most, or one of several such, which is on or near a site of its own, 1.3 Å from the nearest part of the defect", "neighbours_in_r²SCAN": "1 C at 1.30 Å, 1 Ca at 2.35 Å and 2 Hf at 2.40 to 2.72 Å", "Bader_charge_in_r²SCAN_e": -1.3, "against": "the line of O on the same kind of site in the perfect crystal", "shift_eV": {"r²SCAN": 2.88, "HSE06": 2.93, "PBEsol": 2.73}, "shift_from_the_mean_line_of_all_its_sites_eV": {"r²SCAN": 2.63, "HSE06": 2.67, "PBEsol": 2.49}, "agreement_between_methods": "The three methods agree on the sign. They span 0.20 eV, or 7% of their mean size.", "parts_in_r²SCAN_eV": {"initial_state": 2.58, "screening": 0.3}, "alignment_and_images_included_in_r²SCAN_eV": 0.31, "reference_sites_in_r²SCAN": [{"share": 0.5, "neighbours": "4 Hf at 2.14 to 2.25 Å", "Bader_charge_e": -1.35, "shift_from_the_mean_eV": 0.24}, {"is_this_atom's": true, "share": 0.5, "neighbours": "3 Hf at 2.04 to 2.14 Å", "Bader_charge_e": -1.29, "shift_from_the_mean_eV": -0.24}]}], "structure_in_r²SCAN": {"shape": "One C lies between the sites, with 2 O at 1.30 to 1.34 Å, 3 Hf at 2.45 to 2.78 Å and 1 Ca at 2.52 Å. One Ca lies on a 7-fold site of Hf, with 6 O at 2.19 to 2.35 Å and 1 C at 2.52 Å. A 3-fold site of O is empty, 1.20 Å from the C and 2.28 Å from the Ca. Those two atoms are 2.52 Å apart. Of the host's other atoms, these have drawn apart: Hf–O from 2.14 to 3.08 Å. The empty site of O is of kind 2 of 2, which has 3 Hf at 2.04 to 2.14 Å in the perfect crystal.", "largest_force_eV_per_Å": 0.02, "triplet_above_the_closed_shell_at_this_structure_and_k_point_eV": 2.45, "nearest_and_most_shifted_atoms": {"columns": "atom, x, y and z (Å from the defect's middle), Bader charge (e), and initial-state shift (eV; C 1s, Ca 2p, Hf 4f and O 1s) from its own site in the perfect crystal, or for one of the defect's own atoms from its reference", "rows": ["C1 0.926 -0.062 -0.543 +1.07 -2.94", "Ca2 -1.166 -0.770 0.672 +1.54 +1.41", "O3 1.090 -1.149 0.144 -1.30 +2.58", "O4 0.660 -0.201 -1.850 -1.28 +2.66", "Hf5 2.074 1.972 0.181 +2.58 +0.43", "O6 -2.156 -2.336 1.848 -1.33 +0.01", "O7 -2.665 0.530 1.696 -1.35 -0.20", "O8 -1.649 -2.249 -0.942 -1.34 -0.12", "O9 -0.081 0.094 2.442 -1.30 +0.09", "Hf10 -0.610 1.643 -2.055 +2.60 +0.70", "O11 3.108 0.344 -1.045 -1.32 +0.58", "O12 -2.027 0.473 -1.077 -1.36 +0.23", "O13 1.196 2.485 -1.694 -1.31 +0.69", "O14 0.745 3.304 0.872 -1.30 +0.53", "Hf15 2.567 -1.206 -2.470 +2.64 +0.65", "O16 2.648 0.500 1.591 -1.34 +0.43", "Hf17 2.033 -3.352 0.033 +2.64 +0.65", "O18 -1.401 0.430 -3.644 -1.35 +0.71", "O19 -1.189 2.970 -3.458 -1.33 +0.67"]}, "references": {"C_i(+4)": "One C lies between the sites, with 4 O at 1.39 to 1.43 Å and 4 Hf at 2.61 to 2.81 Å. Of the host's other atoms, these have drawn apart: Hf–O from 2.14 to 2.90 Å, O–Hf from 2.16 to 2.97 Å and Hf–O from 2.14 to 2.81 Å.", "Ca_Hf(-2)": "One Ca lies on a 7-fold site of Hf, with 7 O at 2.20 to 2.40 Å."}, "primitive_cell_Å": ["5.1136 0.0000 -0.0068", "0.0000 5.1816 0.0000", "-0.8647 0.0000 5.2237"], "supercell_matrix": [[-1, 2, -1], [1, 2, 1], [2, -1, -1]], "nearest_image_Å": 12.4}, "run_times": ["r²SCAN relaxation in VASP, with core levels and a triplet's single point, 3 runs (144 to 145 atoms): 564 to 1,122 s each on 16 vCPUs (AMD EPYC, Intel Xeon).", "r²SCAN relaxation of the perfect cell in VASP, with core levels and Bader charges (144 atoms): 341 s on 16 vCPUs (AMD EPYC).", "r²SCAN single point in VASP, and its Bader charges in critic2, 4 runs (144 to 145 atoms): 246 to 290 s each on 16 vCPUs (AMD EPYC).", "r²SCAN single points without a core hole and with each, in VASP, from a semilocal warm-up, 4 runs (144 to 145 atoms): 415 to 1,214 s each on 16 vCPUs (AMD EPYC).", "HSE06 single point without a core hole, in VASP, from a semilocal warm-up, 4 runs (144 to 145 atoms): 1,096 to 2,085 s each on 16 vCPUs (AMD EPYC, Intel Xeon).", "HSE06 single point with a core hole, in VASP, from a semilocal warm-up, 7 runs (144 to 145 atoms): 1,126 to 2,411 s each on 16 vCPUs (AMD EPYC, Intel Xeon).", "PBEsol single points without a core hole and with each, in VASP, from a semilocal warm-up, 4 runs (144 to 145 atoms): 272 to 624 s each on 16 vCPUs (AMD EPYC, Intel Xeon).", "PBEsol single point without a core hole, in VASP, from a semilocal warm-up (144 atoms): 222 s on 16 vCPUs (AMD EPYC)."]}